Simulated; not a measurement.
{"formula": "SrS3", "space_group": "Aea2", "property": "electronic permittivity and Born charges", "method": {"name": "HSE06 perturbation theory, with the ions held, on the structure from r²SCAN+rVV10", "program": "dft", "known_error": "In our tests of HSE06 on 19 crystals without moments, the electronic permittivity was typically 2% from the measured one, and at worst 35% too low."}, "notes": ["The indices and the reflectance, at normal incidence, hold well below the gap and above the vibrations, and the polarisability is by Clausius and Mossotti's relation. A single permittivity is a mean over directions, and the single index and the reflectance follow from the mean electronic permittivity. The principal indices are listed lowest first, and the birefringence is their spread.", "Tensors have x along a and y in the plane of a and b, and a Born tensor is that of the atom at its site's listed position, with a row for each direction of the field. An element's sites are numbered in the structure's order.", "The structure's stability wasn't tested in HSE06.", "The remaining notes are on the crystal's structure and ground state.", "A real form can lie above another if it is made at high pressure or temperature. DFT can also misrank two forms, as r²SCAN puts rutile above anatase, and hcp Co above bcc.", "The gap in r²SCAN+rVV10 is typically 20 to 30% too narrow, by our tests."], "caution": "Some of these results are doubtful; see the notes after them.", "structure": {"cell": {"a": 6.825, "b": 8.121, "c": 7.088}, "sites": [["Sr", "4a", 0, 0, 0], ["S", "4a", 0, 0, 0.4635], ["S", "8b", 0.1394, 0.1673, 0.6405]], "relaxed_in": "r²SCAN+rVV10", "starting_structure": "a calculated one from the Materials Project"}, "values": {"electronic_permittivity": 4.59, "refractive_index": 2.14, "principal_refractive_indices": [2.107, 2.126, 2.193], "birefringence": 0.086, "reflectance_below_the_gap": 0.132, "electronic_polarisability_Å3_per_formula_unit": 12.8, "electronic_permittivity_tensor": [[4.52, 0, 0], [0, 4.81, 0], [0, 0, 4.44]], "born_charges_e": [{"site": "Sr", "mean": 2.53, "tensor": [[2.58, 0.32, 0], [-0.12, 2.46, 0], [0, 0, 2.53]]}, {"site": "S1", "mean": -0.05, "tensor": [[-0.24, 0.57, 0], [0.43, 0.33, 0], [0, 0, -0.23]]}, {"site": "S2", "mean": -1.24, "tensor": [[-1.17, 0, -0.06], [0.12, -1.4, -0.12], [0.06, 0.19, -1.15]]}]}, "ground_state": {"method": "r²SCAN+rVV10", "program": "dft", "energy_above_hull_meV_per_atom": 22, "magnetic_order": "none"}, "notes_on_the_results": {"notes": ["Where the gap without exact exchange is narrow or closed, as it is here, HSE06's electronic permittivity can be far off.", "The remaining notes are on the crystal's structure and ground state.", "In a separate calculation of its elastic constants at 0 K, a strain lowered the structure's energy, so it came out mechanically unstable. These values are for it undistorted.", "Another structure of this formula, one built by analogy with a form of BaS₃, in space group P-42_1m, lies 10 meV per atom below the crystal."]}, "run_times": {"this_property": ["HSE06 single point (8 atoms, 36 k-points): 19 s on 16 vCPUs (AMD EPYC).", "HSE06 DFPT permittivity and Born charges with their ground state (8 atoms, 36 k-points, 144-point k-mesh for the field's response in a reduced basis, 800-point k-mesh for the sum of the electric susceptibility, 18-point k-mesh for the exact exchange in that response): 12 min on 32 vCPUs (AMD EPYC).", "Together these used 6.6 vCPU-hours."]}}